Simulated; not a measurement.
{"formula": "La2CoCuGa", "space_group": "P2_1/m", "property": "relaxed structure and formation energy", "method": {"name": "r²SCAN", "program": "dft", "known_error": "On magnetic metals in our tests, it missed measured formation enthalpies by 0.08 eV per atom and volumes by 2% on average. Its competing phases and elements may have used any of our builds. Put on one zero, their energies agreed within 0.13 meV per atom in nine of ten, but about one magnetic run in fifty ended in another state."}, "notes": ["A learned potential took the relaxation's first steps, and DFT finished it. No distortion of lower symmetry was looked for, except any that an order of spins or orbitals brings, so the crystal may be unstable against one.", "The hull is built from a list of measured and predicted phases of these elements, in the same method. Most of those were relaxed by a learned potential and then loosely by DFT, which in a few left the potential's cell as it was.", "In our tests the cohesive energies of 22 transition metals missed by 0.4 eV per atom on average, and a compound carries its elements' errors in proportion.", "The states at the Fermi level are averaged over about 0.1 eV.", "A label such as La1 counts that element's sites, in the structure's order.", "Our list of phases has no other structure of this formula, so none was compared.", "r²SCAN puts the magnetic metals Cr, Fe and Co too low in energy beside many of their compounds, so one that has been made can seem unstable, most of all where that element is among its competing phases. In our tests, the formation energies of CoSb, Co₂P, Zr₂Co, HfCo₂, FeGe, FeSi and Cr₃Si lay about 0.1 to 0.2 eV per atom above measured ones, but those of Pt's alloys with Cr or Fe (CrPt₃, FePt, FePt₃ and Fe₃Pt) lay about as far below.", "r²SCAN can give a metal moments that are too large, or that the real one lacks, and can choose the wrong order."], "structure": {"cell": {"a": 7.951, "b": 4.244, "c": 7.374, "beta": 112.71}, "sites": [["La", "2e", 0.1619, 0.25, 0.379], ["La", "2e", 0.2857, 0.25, 0.9252], ["Co", "2e", 0.9352, 0.25, 0.9439], ["Cu", "2e", 0.5862, 0.25, 0.3474], ["Ga", "2e", 0.5864, 0.25, 0.7087]], "relaxed_in": "r²SCAN", "before_relaxation": {"source": "a calculated one from the Alexandria database", "space_group": "P2_1/m", "cell": {"a": 7.208, "b": 4.4, "c": 7.566, "beta": 111.82}, "sites": [["La", "2e", 0.1303, 0.25, 0.3585], ["La", "2e", 0.2861, 0.25, 0.9543], ["Co", "2e", 0.9109, 0.25, 0.9199], ["Cu", "2e", 0.6315, 0.25, 0.3546], ["Ga", "2e", 0.5648, 0.25, 0.6867]]}}, "values": {"formation_energy_eV_per_atom": -0.263, "energy_above_hull_meV_per_atom": 88, "cohesive_energy_eV_per_atom": 4.13, "band_gap_eV": 0.0, "states_at_fermi_level_per_eV_per_atom": 0.81, "unenhanced_sommerfeld_coefficient_mJ_per_K2_per_mol_of_atoms": 1.9, "density_g_per_cm3": 6.8, "volume_Å3_per_atom": 22.95, "magnetic_order": "antiferromagnetic", "kind_of_order_is_decided_in_this_method": true, "net_moment_μB_per_formula_unit": 0.0, "dimensions_of_bonding": 3, "is_polar": false, "nearest_neighbours_Å": {"Co–Co": 2.36, "Cu–Ga": 2.47, "La–Co": 2.84}, "neighbours": {"La1": "3 Co (1 at 3.01 and 2 at 3.06 Å), 3 Cu (2 at 3.08 and 1 at 3.47 Å), 3 Ga (2 at 3.15 and 1 at 3.31 Å) and 4 La (1 at 3.76, 1 at 3.84 and 2 at 4.00 Å)", "La2": "3 Co (1 at 2.84 and 2 at 3.14 Å), 3 Cu (1 at 3.11 and 2 at 3.34 Å), 3 Ga (2 at 3.27 and 1 at 3.35 Å) and 6 La at 3.76 to 4.00 Å", "Co": "2 Co at 2.36 Å (128° apart), 1 Ga at 2.64 Å and 6 La at 2.84 to 3.14 Å", "Cu": "3 Ga (2 at 2.47 and 1 at 2.66 Å) and 6 La at 3.08 to 3.47 Å", "Ga": "3 Cu (2 at 2.47 and 1 at 2.66 Å), 1 Co at 2.64 Å and 6 La at 3.15 to 3.35 Å"}, "shortest_distances_of_other_pairs_Å": {"Ga–Ga": 3.55, "Cu–Cu": 3.72}, "lowest_mixture_of_other_formulas": [{"formula": "La5Ga3", "space_group": "P4/ncc", "share_of_atoms": 0.339, "formation_energy_eV_per_atom": -0.557, "structure_is_from": "the Materials Project"}, {"formula": "LaCu2", "space_group": "P6/mmm", "share_of_atoms": 0.3, "formation_energy_eV_per_atom": -0.195, "structure_is_from": "the Materials Project"}, {"formula": "LaCo13", "space_group": "Fm-3c", "share_of_atoms": 0.215, "formation_energy_eV_per_atom": -0.012, "structure_is_from": "the Materials Project"}, {"formula": "LaGa", "space_group": "Cmcm", "share_of_atoms": 0.146, "formation_energy_eV_per_atom": -0.69, "structure_is_from": "the Materials Project"}], "energy_above_that_mixture_meV_per_atom": 88}, "notes_on_the_results": {"notes": ["The formation energy is relative to double hcp La, ferromagnetic fcc Co (lower in r²SCAN than its usual form), fcc Cu and α-Ga."]}, "run_times": {"relaxation_and_ground_state": ["The learned potential PET-OMat, first guess at the structure, which DFT may not use (10 atoms): 11 s on 4 vCPUs (AMD EPYC).", "r²SCAN single point, 2 runs (10 atoms): 14 s (48 k-points, spin-polarised) and 14 s (140 k-points, light settings) on 4 vCPUs (AMD EPYC).", "r²SCAN single point, 23 runs (spin-polarised): from 11 s (10 atoms, 144 k-points, light settings) to 71 s (40 atoms, 42 k-points, light settings) on 16 vCPUs, summing to 11 min.", "r²SCAN relaxation, 2 runs (10 atoms, spin-polarised): 35 s (168 k-points, 5 steps) and 61 s (180 k-points, 11 steps) on 16 vCPUs (AMD EPYC).", "r²SCAN single point with band energies (20 atoms, 192 k-points, bands at 167 k-points, spin-polarised): 89 s on 16 vCPUs (AMD EPYC).", "Together these used 3.9 vCPU-hours."]}}